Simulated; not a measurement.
{"formula": "MoS2", "space_group": "P6_3/mmc", "property": "point defect", "of": {"defect": "W on Mo's site"}, "method": {"name": "r²SCAN+rVV10 supercell at one k-point, searched from several starting structures in PBEsol, corrected for its size, and set against HSE06's band edges, with the energies of the states that are stable or nearly so from a larger supercell of 114 atoms", "program": "VASP 6.6.1, with our DFT code for the band edges and the permittivity, and pydefect 0.10.1 for the correction", "known_error": "This sort of defect wasn't checked systematically, but donors' levels deeper than 0.1 eV were 0.4 eV from measured ones on average, and anion vacancies' 0.6 eV; formation energies were 0.5 eV off for Schottky and Frenkel pairs, nearly all in halides, and a like calculation of neutral oxygen vacancies was 0.8 eV off; those tests had no larger supercell."}, "notes": ["Charges from +2 to 0 were calculated, in a supercell of 54 atoms whose images lie 9.5 Å apart. There, at one mean-value k-point, away from Γ, VASP relaxed nine defect structures with PBEsol, and then, with r²SCAN+rVV10, the best at each charge that the defect held. A relaxation stops, often at its first step in the second functional, once it is predicted to gain under 4 meV more in the first or 8 meV in the second, and that gain is counted. One that runs out of steps may have up to 50 meV left. The size correction (after Kumagai and Oba) uses a static permittivity of 5.6 to 14.8 by axis.", "Only the nearest neighbours are listed, so longer bonds may be left out."], "caution": "Some of these results are doubtful; see the notes after them.", "values": {"host_band_gap_eV": 1.44, "stable_charges": [0], "further_charges_may_be_stable": true, "transition_levels": [], "formation_energy_with_fermi_level_at_valence_band_top_eV": {"0": 0.05}, "formation_energy_with_fermi_level_in_mid_gap_eV": 0.05, "growth_for_these_energies": {"favours_the_defect": "most", "chemical_potentials_from_elements_at_0_K_eV": {"W": -2.76, "Mo": -2.96}, "in_equilibrium_with": ["solid WMoS₄ from the Materials Project"]}}, "structure": {"cell": {"a": 3.176, "c": 12.514}, "sites": [["Mo", "2b", 0, 0, 0.25], ["S", "4f", "1/3", "2/3", 0.1258]], "relaxed_in": "r²SCAN+rVV10", "starting_structure": "a calculated one from the Materials Project"}, "ground_state": {"method": "r²SCAN+rVV10", "program": "our DFT code", "energy_above_hull_meV_per_atom": 5, "magnetic_order": "none"}, "notes_on_the_results": {"notes": ["The perfect crystal gains by a distortion that a defect or a carrier set off in another calculation, so it is probably unstable at 0 K, and these numbers are for the undistorted form.", "Aligned by the mean electrostatic potential, HSE06's valence-band top lies 0.28 eV below r²SCAN+rVV10's, and its conduction-band bottom 0.11 eV above r²SCAN+rVV10's, whose gap is 1.05 eV with the supercell's settings. Unless it is said below, a deep level stays put while those edges move, so its depth changes by that edge's shift.", "With r²SCAN+rVV10, VASP also relaxed the states that are stable or nearly so in a larger supercell, of 114 atoms whose images lie 13.8 Å apart, and corrected them likewise. That changed their energies by 0.00 eV at 0. The results include those changes, while the structures and any other state's energy are the first cell's. Counting from the valence-band top, the first cell alone gave no level in the gap.", "The defect is neutral at every Fermi level, with no level in the gap.", "At a charge of 0, it has 6 S at 2.40 Å, where Mo had 6 S at 2.40 Å.", "Where W has a partly filled d or f shell, its levels are less sure, since r²SCAN misplaces such a shell. No run was made at a negative charge, since the search stops where PBEsol shows no level of the defect's own for more electrons, so such a state isn't ruled out.", "The remaining notes are on the crystal's structure and ground state.", "The crystal lies 5 meV per atom above another structure of this formula, a measured one (COD 1531960) in space group P6_3/mmc too but with its atoms arranged differently.", "At its size, the gap in r²SCAN+rVV10 is typically 20 to 40% too narrow, by our tests, and can be under half the real one."]}, "run_times": {"this_property": ["Our DFT code, r²SCAN single point, 2 runs (6 atoms): 3 s (98 k-points) and 3 s (432 k-points) on 4 vCPUs.", "Our DFT code, r²SCAN single point with band energies, 4 runs (6 atoms): from 3 s (98 k-points, bands at 6 k-points) to 6 s (243 k-points, bands at 4 k-points) on 4 vCPUs, summing to 18 s.", "Our DFT code, HSE06 single point with band energies (6 atoms, 243 k-points, bands at 3 k-points): 27 s on 16 vCPUs (AMD EPYC).", "Our DFT code, r²SCAN DFPT Γ-point phonons, permittivity and Born charges with their ground state (6 atoms, 243 k-points, 243-point k-mesh for the density and further k-points of its own for the field's response): 13 s on 16 vCPUs (AMD EPYC).", "pydefect, finite-size charge corrections, 3 runs: 2 to 4 s each on 4 vCPUs (Intel Xeon), summing to 9 s.", "Its runs, timed or not, include those on the perfect crystal, and any on an element, but not those behind its hull of competing phases."]}}